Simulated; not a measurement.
{"film": "amorphous Al₂O₃", "guest": "Fe", "charge": "+2", "method": "Plane-wave PAW DFT in our DFT code, at Γ, in fixed periodic cells with one added atom of the guest. Many starts were proposed by a learned potential, and r²SCAN found every structure here, with a cutoff of 330 eV, coarse grids and a held total spin. Energies are single points at those structures, with a free spin and the program's search for lower electronic states, in r²SCAN, r²SCAN+rVV10 and PBEsol at 570 eV, and in HSE06 and DD-PBE0 at 510 eV. (The cutoffs are smooth, and the program's warnings quote their upper ends, 10% higher.) Another method may prefer another site, spin or path than r²SCAN's. DD-PBE0 is PBE0 with 1/ε∞ of exact exchange, here 0.36. A full shell with a wide gap was tested for a magnetic state only in r²SCAN. There is no spin–orbit coupling, and no thermal or zero-point term. A cell's highest filled and lowest empty Kohn–Sham levels are given where they lie at the guest, shifted for its images, which can put them outside the gap.", "cells": "The film is modelled by 6 periodic cells, with no surface, which were chosen from 8 for a low energy and a wide gap. First the learned potential PET-MAD-S 1.6 quenched them from the melt at a median rate of about 60 K/ps, with springs to keep hot anions from pairing. r²SCAN, in an earlier build of our DFT code, then aged each by keeping whichever of over 100 local disturbances lowered it, and r²SCAN+rVV10 relaxed it to zero stress. This record uses 4 of them.", "check_against_measurements": "This film and charge haven't been checked. In the method's main check, which it missed, singly charged ions' barriers in SiO₂ and As₂Se₃ were about a quarter too low. Six looser comparisons were from 56% too low to 31% too high, and four disputed or doubtful measurements were missed by factors of 2 to 9.", "known_errors": "Cells' barriers scatter by a median 21% of their mean. A missed chain leaves a barrier too high, and a missed site too low. Searched twice as hard from another seed, 11 barriers under 2.8 eV moved by a mean of 7% (37% at worst). Higher ones are usually too high: 11 moved by a mean of 12% (39% at worst), mostly downwards. The RPA, at r²SCAN's structures, differed from 113 full shells' barriers by a mean of 4%, and VASP's r²SCAN from 14 barriers by 1%. In cells four times as large, 9 barriers at charge +1 moved by a mean of 1.4%, and 3 other saddles weren't found again. Real films have rarer and deeper traps, and other defects, than a few small cells do.", "film_alone": {"atoms_in_a_cell": {"Al": 44, "O": 66}, "density_g_per_cm3": 3.18, "r²SCAN_permittivity_at_Γ_as_a_median_of_three_cells": {"static": 7.99, "optical": 2.79}, "gap_at_Γ_eV": {"r²SCAN": 4.46, "r²SCAN+rVV10": 4.38, "PBEsol": 3.7, "HSE06": 5.53, "DD-PBE0": 7.41}}, "definitions": "A cell's barrier is the highest top on the lowest chain of hops found that takes the guest from its lowest site to a site at least 10 Å away, and counts from the lowest site. The search, in r²SCAN, pulled the guest from the low sites in many directions, ran elastic bands between some of them, converged the saddles that mattered, and relaxed to both sides of each. The other methods were run only at the first site and r²SCAN's one or two highest tops, so they can miss their own highest. It's that atom's own barrier, with no field and no other defect. The charge is the whole cell's, and the barrier has no correction for its images. The film's strain energy is that of its atoms as they stand, with the guest taken away, over the untouched film. Its lasting change compares the last site with the first, each emptied and relaxed. Two of the film's atoms count as bonded up to 0.33 Å over their covalent radii's sum, unless both are Si, Ge, B or P and they share two or more N, O or C neighbours. A bond is listed as broken or made only if their distance also changes by over 0.5 Å, and a metal's contacts with metals, Si or Ge aren't listed.", "this_charge's_mean_energy_over_the_stablest_at_mid-gap_eV": {"r²SCAN": 0.0, "HSE06": 0.0}, "methods_spread_percent_of_r²SCAN's": 15, "methods_agree_on_the_cells'_order": true, "by_cell": {"cell 1": {"search": "11 paths that a learned potential proposed, 547 pulls and 26 bands met 137 sites and 33 converged saddles, in 15,725 force calls, of which the last 4,931 gained little or nothing. It had gone on from a lower site that was found after it first ended.", "r²SCAN": {"lowest_site": {"film's_bonds_changed": {"broken": {"Al–O": 9}, "made": {"Al–O": 6}}, "neighbours_Å": "O 1.84, O 1.95, O 2.09, O 2.20", "guest's_Bader_charge_e": 1.35, "cell's_moment_μB": 4.0, "guest's_Hirshfeld_moment_μB": 3.53, "highest_filled_level": {"over_the_film's_valence_edge_eV": 1.72, "share_on_the_guest": 0.91}, "lowest_empty_level": {"over_the_film's_valence_edge_eV": 3.4, "share_on_the_guest": 0.61}, "film's_strain_energy_eV": 3.52, "atoms_within_3.6_Å_of_the_guest_xyz": "O -1.51 -0.05 -1.05; O 1.23 -0.83 1.27; O 0.20 1.85 -0.95; O 1.70 -0.20 -1.39; Al 2.67 -0.82 0.11; Al -1.55 1.80 -1.52; Al 0.52 -2.29 1.90; Al 2.05 1.57 -1.83; Al 1.28 -1.46 -2.55; O 0.34 -2.69 -1.76; O -1.25 -2.19 2.06; O 3.12 1.01 0.39; O -2.27 0.49 2.36; Al -2.89 -1.13 -1.21; Al 0.78 3.24 -0.04; O 1.27 2.73 1.57; Al -2.77 -1.16 1.62; O -2.60 -2.26 0.14; O -2.62 2.23 -0.24"}, "highest_top": {"distance_from_the_lowest_site_Å": 7.8, "film's_bonds_changed_since_then": {"broken": {"Al–O": 9}, "made": {"Al–O": 9}}, "neighbours_Å": "O 1.90, O 2.02, O 2.11, O 2.13, O 2.28", "guest's_Bader_charge_e": 1.31, "cell's_moment_μB": 4.0, "guest's_Hirshfeld_moment_μB": 3.47, "highest_filled_level": {"over_the_film's_valence_edge_eV": 0.91, "share_on_the_guest": 0.87}, "lowest_empty_level": {"over_the_film's_valence_edge_eV": 2.34, "share_on_the_guest": 0.8}, "film's_strain_energy_eV": 4.22, "atoms_within_3.6_Å_of_the_guest_xyz": "O -0.01 -1.73 0.78; O -0.09 0.40 -1.98; O 2.07 0.02 -0.39; O -1.82 -0.87 -0.68; O 0.91 2.09 -0.01; Al -1.98 0.83 -1.55; Al 2.20 1.23 0.90; Al 1.25 1.62 -1.75; Al 1.42 -1.56 1.69; Al -1.79 -2.01 0.87; O 1.84 0.10 2.21; O -1.55 2.38 -0.73; Al 0.78 -1.07 -2.62; O -0.34 -2.39 -2.53; O -1.77 -1.53 2.63; Al -2.78 2.19 0.54"}, "hops": [{"top_eV": 1.34, "neighbours_at_the_top_Å": "O 1.94, O 2.01, O 2.19, O 2.41", "next_site_eV": 0.67, "neighbours_there_Å": "O 1.89, O 1.99, O 2.11, O 2.27", "guest_moves_Å": 0.2, "film's_largest_move_Å": 1.6, "lesser_sites_passed": 3}, {"top_eV": 1.66, "neighbours_at_the_top_Å": "O 1.93, O 2.03, O 2.32, O 2.50", "next_site_eV": 1.29, "neighbours_there_Å": "O 2.08, O 2.10, O 2.11, O 2.15, O 2.39", "guest_moves_Å": 6.7, "film's_largest_move_Å": 0.8, "lesser_sites_passed": 4}, {"top_eV": 2.66, "neighbours_at_the_top_Å": "O 1.83, O 1.93, O 2.24, O 2.56", "next_site_eV": 2.13, "neighbours_there_Å": "O 1.95, O 2.20, O 2.25, O 2.26, O 2.37", "guest_moves_Å": 2.4, "film's_largest_move_Å": 0.9}, {"top_eV": 2.75, "neighbours_at_the_top_Å": "O 2.00, O 2.11, O 2.29, O 2.30, Al 2.62", "next_site_eV": 1.92, "neighbours_there_Å": "O 2.06, O 2.23, O 2.28, O 2.32, O 2.34, O 2.41, Al 2.61, Al 2.77", "guest_moves_Å": 1.9, "film's_largest_move_Å": 0.9}, {"top_eV": 2.95, "neighbours_at_the_top_Å": "O 1.90, O 2.02, O 2.11, O 2.13, O 2.28", "next_site_eV": 0.68, "neighbours_there_Å": "O 1.99, O 2.11, O 2.18, O 2.19", "guest_moves_Å": 6.2, "film's_largest_move_Å": 0.6, "lesser_sites_passed": 5}, {"top_eV": 1.89, "neighbours_at_the_top_Å": "O 1.94, O 2.16, O 2.28, O 2.42, O 2.42, Al 2.70", "next_site_eV": 1.71, "neighbours_there_Å": "O 2.01, O 2.05, O 2.20, O 2.23, O 2.25", "guest_moves_Å": 2.1, "film's_largest_move_Å": 0.4}], "film's_bonds_changed_at_the_end": {"broken": {"Al–O": 9}, "made": {"Al–O": 10}}, "lasting_change_in_the_film_eV": -0.65}}, "cell 2": {"search": "8 paths that a learned potential proposed, 1221 pulls and 35 bands met 267 sites and 83 converged saddles, in 35,754 force calls, of which the last 9,567 gained little or nothing. It had gone on from a lower site that was found after it first ended.", "r²SCAN": {"lowest_site": {"film's_bonds_changed": {"broken": {"Al–O": 7}, "made": {"Al–O": 9}}, "neighbours_Å": "O 1.97, O 2.00, O 2.06, O 2.15", "guest's_Bader_charge_e": 1.42, "cell's_moment_μB": 4.0, "guest's_Hirshfeld_moment_μB": 3.6, "highest_filled_level": {"over_the_film's_valence_edge_eV": 1.6, "share_on_the_guest": 0.89}, "lowest_empty_level": {"over_the_film's_valence_edge_eV": 2.85, "share_on_the_guest": 0.81}, "film's_strain_energy_eV": 2.62, "atoms_within_3.6_Å_of_the_guest_xyz": "O 0.22 -0.81 1.78; O 0.37 1.93 -0.38; O 1.09 -1.44 -1.00; O -1.90 0.40 -0.94; O 0.44 0.48 -2.69; Al -1.35 0.29 -2.73; O -2.48 -0.76 1.67; Al 1.62 -0.79 -2.53; Al 2.03 2.34 0.14; Al 0.51 2.26 -2.18; Al 0.66 -3.09 -0.68; O -0.81 -3.12 0.29; Al -3.20 -0.51 -0.04; O 1.75 2.03 1.90; Al 0.85 0.97 3.05; Al -2.12 2.40 -1.00; Al -1.26 -1.09 2.96; O 3.30 1.04 -0.10; Al 1.43 -1.78 2.66; O -1.22 2.15 -2.61"}, "highest_top": {"distance_from_the_lowest_site_Å": 8.1, "film's_bonds_changed_since_then": {"broken": {"Al–O": 6}, "made": {"Al–O": 5}}, "neighbours_Å": "O 1.99, O 2.00, O 2.03, O 2.13, Al 2.47, O 2.48, O 2.57", "guest's_Bader_charge_e": 1.29, "cell's_moment_μB": 4.0, "guest's_Hirshfeld_moment_μB": 3.47, "highest_filled_level": {"over_the_film's_valence_edge_eV": 0.94, "share_on_the_guest": 0.82}, "lowest_empty_level": {"over_the_film's_valence_edge_eV": 2.2, "share_on_the_guest": 0.84}, "film's_strain_energy_eV": 3.16, "atoms_within_3.6_Å_of_the_guest_xyz": "O 0.20 -1.11 -1.64; O -1.91 0.13 -0.56; O -0.57 -0.47 1.90; O 1.81 -0.88 0.70; Al -1.29 1.79 -1.10; O -1.19 2.08 0.65; Al 1.85 -1.37 -1.06; O 0.69 2.21 -1.13; Al -1.97 0.78 1.53; Al 1.14 0.02 2.49; Al -1.51 -0.69 -2.24; O 2.60 0.27 -1.29; O 1.84 1.46 1.75; Al 2.90 0.98 0.36; O -1.14 1.12 -2.71; O 1.05 -3.06 -0.36; Al 1.50 -2.59 1.46; Al 1.96 1.58 -2.25; O -2.00 -2.54 -1.37"}, "hops": [{"top_eV": 0.63, "neighbours_at_the_top_Å": "O 1.94, O 2.01, O 2.02, O 2.19", "next_site_eV": 0.41, "neighbours_there_Å": "O 1.92, O 1.94, O 2.04, O 2.27", "guest_moves_Å": 0.1, "film's_largest_move_Å": 1.2}, {"top_eV": 2.94, "neighbours_at_the_top_Å": "O 1.77, O 1.83, O 2.09, O 2.46", "next_site_eV": 2.28, "neighbours_there_Å": "O 1.82, O 1.91, O 1.99, O 2.05", "guest_moves_Å": 2.9, "film's_largest_move_Å": 1.0, "lesser_sites_passed": 1}, {"top_eV": 2.61, "neighbours_at_the_top_Å": "O 1.84, O 1.91, O 1.94, O 2.02", "next_site_eV": 1.43, "neighbours_there_Å": "O 1.89, O 1.90, O 1.91, O 2.02", "guest_moves_Å": 0.3, "film's_largest_move_Å": 1.7}, {"top_eV": 2.5, "neighbours_at_the_top_Å": "O 1.83, O 2.02, O 2.20, O 2.40", "next_site_eV": 0.28, "neighbours_there_Å": "O 1.94, O 2.02, O 2.07, O 2.23, O 2.24", "guest_moves_Å": 3.7, "film's_largest_move_Å": 0.8, "lesser_sites_passed": 3}, {"top_eV": 2.51, "neighbours_at_the_top_Å": "O 1.88, O 2.01, O 2.37, O 2.40", "next_site_eV": 2.0, "neighbours_there_Å": "O 1.91, O 1.98, O 2.01, O 2.22", "guest_moves_Å": 3.6, "film's_largest_move_Å": 0.9, "lesser_sites_passed": 2}, {"neighbours_at_the_top_Å": "O 1.99, O 2.00, O 2.03, O 2.13, Al 2.47, O 2.48, O 2.57", "next_site_eV": 1.84, "neighbours_there_Å": "O 1.85, O 1.92, O 1.95, O 2.12", "guest_moves_Å": 4.1, "film's_largest_move_Å": 1.2, "lesser_sites_passed": 3}], "film's_bonds_changed_at_the_end": {"broken": {"Al–O": 13}, "made": {"Al–O": 8}}, "lasting_change_in_the_film_eV": -0.28}}, "cell 3": {"search": "12 paths that a learned potential proposed, 764 pulls and 21 bands met 244 sites and 72 converged saddles, in 25,623 force calls, of which the last 9,316 gained little or nothing. It had gone on from a lower site that was found after it first ended.", "r²SCAN": {"lowest_site": {"film's_bonds_changed": {"broken": {"Al–O": 8}, "made": {"Al–O": 10}}, "neighbours_Å": "O 1.99, O 2.01, O 2.02, O 2.15, O 2.47", "guest's_Bader_charge_e": 1.4, "cell's_moment_μB": 4.0, "guest's_Hirshfeld_moment_μB": 3.56, "highest_filled_level": {"over_the_film's_valence_edge_eV": 1.59, "share_on_the_guest": 0.89}, "lowest_empty_level": {"over_the_film's_valence_edge_eV": 3.24, "share_on_the_guest": 0.82}, "film's_strain_energy_eV": 2.0}, "highest_top": {"distance_from_the_lowest_site_Å": 2.4, "film's_bonds_changed_since_then": {"broken": {"Al–O": 7}, "made": {"Al–O": 5}}, "neighbours_Å": "O 1.89, O 1.90, O 1.94, O 2.29", "guest's_Bader_charge_e": 1.29, "cell's_moment_μB": 4.0, "guest's_Hirshfeld_moment_μB": 3.45, "highest_filled_level": {"over_the_film's_valence_edge_eV": 1.22, "share_on_the_guest": 0.87}, "lowest_empty_level": {"over_the_film's_valence_edge_eV": 2.57, "share_on_the_guest": 0.81}, "film's_strain_energy_eV": 3.96, "atoms_within_3.6_Å_of_the_guest_xyz": "O 1.49 -0.68 0.94; O -0.59 1.44 -1.09; O -1.67 0.08 0.98; O 0.87 -0.64 -2.02; Al 2.16 -0.75 -0.78; Al -2.06 1.39 -0.17; O 2.21 1.18 -1.10; Al 0.76 1.21 -2.34; Al -1.05 -0.41 2.57; O 1.63 -2.60 -0.44; O 0.25 0.67 3.03; Al 1.33 -2.62 1.35; Al 2.15 0.30 2.47; O -1.81 -0.98 -2.59; O -0.29 -2.05 2.64; O -3.15 0.81 -1.49"}, "hops": [{"top_eV": 1.07, "neighbours_at_the_top_Å": "O 1.87, O 2.01, O 2.07, O 2.13", "next_site_eV": 0.25, "neighbours_there_Å": "O 1.87, O 2.02, O 2.07, O 2.14", "guest_moves_Å": 0.1, "film's_largest_move_Å": 1.5}, {"top_eV": 2.14, "top_is": "the highest point of a pull or a band, as no saddle converged", "neighbours_at_the_top_Å": "O 1.87, O 1.89, O 2.18, O 2.23", "next_site_eV": 0.35, "neighbours_there_Å": "O 1.96, O 1.97, O 2.01, O 2.10", "guest_moves_Å": 0.1, "film's_largest_move_Å": 1.1, "lesser_sites_passed": 1}, {"top_eV": 3.68, "neighbours_at_the_top_Å": "O 1.89, O 1.90, O 1.94, O 2.29", "next_site_eV": 2.14, "neighbours_there_Å": "O 2.06, O 2.10, O 2.11, O 2.19, O 2.27, O 2.43", "guest_moves_Å": 3.8, "film's_largest_move_Å": 0.6, "lesser_sites_passed": 1}, {"top_eV": 3.5, "neighbours_at_the_top_Å": "O 1.88, O 1.92, O 1.94", "next_site_eV": 2.33, "neighbours_there_Å": "O 1.94, O 2.00, O 2.11, O 2.15, O 2.30", "guest_moves_Å": 3.7, "film's_largest_move_Å": 0.7, "lesser_sites_passed": 2}, {"top_eV": 2.63, "neighbours_at_the_top_Å": "O 1.88, O 1.93, O 2.06, O 2.10", "next_site_eV": 1.64, "neighbours_there_Å": "O 1.87, O 2.08, O 2.13, O 2.19, O 2.26", "guest_moves_Å": 2.4, "film's_largest_move_Å": 0.8}, {"top_eV": 1.87, "neighbours_at_the_top_Å": "O 1.82, O 1.96, O 2.05, O 2.47", "next_site_eV": 0.59, "neighbours_there_Å": "O 1.93, O 2.00, O 2.03, O 2.13, O 2.53", "guest_moves_Å": 2.4, "film's_largest_move_Å": 0.7}], "film's_bonds_changed_at_the_end": {"broken": {"Al–O": 4}, "made": {"Al–O": 4}}, "lasting_change_in_the_film_eV": 0.75}}, "cell 4": {"search": "22 paths that a learned potential proposed, 825 pulls and 20 bands met 222 sites and 74 converged saddles, in 27,206 force calls, of which the last 9,252 gained little or nothing. It had gone on from a lower site that was found after it first ended.", "r²SCAN": {"lowest_site": {"film's_bonds_changed": {"broken": {"Al–O": 15}, "made": {"Al–O": 18}}, "neighbours_Å": "O 1.88, O 1.94, O 2.15, O 2.26", "guest's_Bader_charge_e": 1.39, "cell's_moment_μB": 4.0, "guest's_Hirshfeld_moment_μB": 3.61, "highest_filled_level": {"over_the_film's_valence_edge_eV": 1.08, "share_on_the_guest": 0.92}, "lowest_empty_level": {"over_the_film's_valence_edge_eV": 2.88, "share_on_the_guest": 0.86}, "film's_strain_energy_eV": 2.82, "atoms_within_3.6_Å_of_the_guest_xyz": "O -1.67 0.76 -0.39; O 1.80 -0.66 0.31; O -0.95 -1.56 -1.12; O 0.87 0.03 -2.08; Al 2.31 -1.11 -1.35; Al -2.53 -0.54 -1.31; Al -0.40 -1.02 -2.86; O -0.45 1.91 2.54; Al 3.01 -0.04 1.42; Al -2.31 2.41 -0.63; Al 1.96 1.38 -2.41; O 2.35 1.52 1.95; O 1.37 -2.64 -1.79; Al -0.30 -3.28 -1.29; O -1.87 0.01 -3.01; O -0.90 3.43 -0.40"}, "highest_top": {"distance_from_the_lowest_site_Å": 4.9, "film's_bonds_changed_since_then": {"broken": {"Al–O": 2}, "made": {"Al–O": 5}}, "neighbours_Å": "O 1.90, O 1.92, O 2.00, O 2.07", "guest's_Bader_charge_e": 1.32, "cell's_moment_μB": 4.0, "guest's_Hirshfeld_moment_μB": 3.47, "highest_filled_level": {"over_the_film's_valence_edge_eV": 1.0, "share_on_the_guest": 0.85}, "lowest_empty_level": {"over_the_film's_valence_edge_eV": 2.39, "share_on_the_guest": 0.8}, "film's_strain_energy_eV": 5.05, "atoms_within_3.6_Å_of_the_guest_xyz": "O 0.43 -1.10 1.49; O -0.56 -0.24 -1.82; O 1.39 1.41 -0.30; O -1.21 1.68 -0.02; Al 2.00 -0.20 1.74; Al -1.31 1.44 -1.82; Al 0.33 2.63 0.44; Al -0.65 -2.05 -1.70; Al 0.95 -0.09 -2.81; O -2.13 -2.07 -0.84; Al -0.81 -0.95 2.86; O 1.19 -1.79 -2.33; O 3.09 -0.61 0.53; O 0.28 1.80 -2.65; O -2.20 0.02 2.38; O 1.79 1.40 2.36; O 0.12 -3.24 -0.52; Al 0.14 -3.10 1.24; O -0.57 2.45 2.20; Al -2.31 1.85 1.58; Al 1.90 2.22 -1.85; O -2.90 0.66 -1.80"}, "hops": [{"neighbours_at_the_top_Å": "O 1.90, O 1.92, O 2.00, O 2.07", "next_site_eV": 2.59, "neighbours_there_Å": "O 1.90, O 2.08, O 2.13, O 2.15, O 2.26, O 2.56", "guest_moves_Å": 6.0, "film's_largest_move_Å": 0.6}, {"top_eV": 4.43, "top_is": "the highest point of a pull or a band, as no saddle converged", "neighbours_at_the_top_Å": "O 1.92, O 2.02, O 2.13, O 2.34", "next_site_eV": 3.98, "neighbours_there_Å": "O 1.87, O 2.03, O 2.04, O 2.25, O 2.42", "guest_moves_Å": 3.3, "film's_largest_move_Å": 2.0, "lesser_sites_passed": 2}, {"top_eV": 4.14, "neighbours_at_the_top_Å": "O 1.87, O 2.08, O 2.09, O 2.12, O 2.44", "next_site_eV": 3.8, "neighbours_there_Å": "O 1.88, O 2.03, O 2.13, O 2.14, O 2.41", "guest_moves_Å": 0.2, "film's_largest_move_Å": 0.9}, {"top_eV": 4.47, "neighbours_at_the_top_Å": "O 1.94, O 1.96, O 2.20, O 2.33, O 2.54", "next_site_eV": 4.04, "neighbours_there_Å": "O 1.89, O 2.15, O 2.15, O 2.17, O 2.28, Al 2.46, O 2.57", "guest_moves_Å": 2.6, "film's_largest_move_Å": 0.6, "lesser_sites_passed": 2}], "film's_bonds_changed_at_the_end": {"broken": {"Al–O": 11}, "made": {"Al–O": 11}}, "lasting_change_in_the_film_eV": 1.47}}}, "doubts": ["Some of these results are doubtful; see the notes after them."], "notes_on_the_results": {"doubts": ["In cell 3 the guest leaves the film damaged, so a lower way probably exists, which may be a collective one.", "In cell 4 the guest leaves the film damaged, so a lower way probably exists, which may be a collective one."]}, "run_times": ["further relaxations at one charge, in r²SCAN at the searches' cutoff, in our DFT code, 4 runs (111 atoms): 103 to 169 s each on one H100.", "a stretch of the search for hops, in r²SCAN at the searches' cutoff, in our DFT code, 20 runs (111 atoms): 769 to 4,222 s each on one H100.", "searches for saddles and their ends with a learned potential, and not DFT, 16 runs (111 atoms): 218 to 620 s each on one shared H100.", "saddles from proposed paths, in r²SCAN at the searches' cutoff, in our DFT code, 8 runs (111 atoms): 123 to 289 s each on one H100.", "bands that could complete a lower chain, in r²SCAN at the searches' cutoff, in our DFT code, 5 runs (111 atoms): 60 to 111 s each on one H100.", "relaxations of the film with the guest taken out, in r²SCAN at the searches' cutoff, in our DFT code, 8 runs (110 atoms): 89 to 230 s each on 4 vCPUs (AMD EPYC 9755).", "single points in r²SCAN, with the search for lower states, in our DFT code, 20 runs (110 to 111 atoms): 33 to 1,084 s each on 8 vCPUs (AMD EPYC 9755).", "single points in r²SCAN, then r²SCAN+rVV10, then PBEsol, with the search for lower states, in our DFT code, 10 runs (111 atoms): 217 to 465 s each on 8 vCPUs (AMD EPYC 9755).", "single points in HSE06, then DD-PBE0, with the search for lower states, in our DFT code, 10 runs (111 atoms): 36 to 79 s each on one H100."]}